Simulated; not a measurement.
{"formula": "BaCaPd2", "space_group": "R-3m", "property": "optical response and colour of a metal", "method": {"name": "r²SCAN", "program": "dft", "known_error": "In our tests on 21 metals, its reflectance near 633 nm missed the measured one by 4 percentage points in the median, but by 19 to 28 in copper, TiN and AuAl₂, and in an earlier test by 38 in VN."}, "notes": ["The spectrum is that of independent particles, without local fields or spin–orbit coupling. The free electrons' damping isn't calculated, but taken as 0.1 eV. The transitions between bands are smeared by 0.1 eV, and their lifetimes, which would smooth peaks and dips, are left out.", "A reflectance is a flat surface's at normal incidence, and the colour is that of its mirror reflection in daylight. They and ε are means over polarisations. The film is free-standing and has that mean ε, and the sunlight is AM1.5G. The sphere is far smaller than the wavelength, and a value for a range is a mean over photon energy.", "The lowest plasmon is taken as the first energy at which ε₁ rises through zero with an ε₂ under 2, or under 5 if that zero is sharp. The strongest peak of energy loss can lie far higher. Over 8 eV ε₁ often grazes zero, so the plasmon can be many eV wide, and another zero could have counted. Its energy hasn't been tested against measurement."], "values": {"unscreened_plasma_energy_of_free_electrons_eV": 2.22, "least_unscreened_plasma_energy_over_polarisations_eV": 2.12, "polarisation_of_plasmon_and_onset": "along c", "lowest_plasmon_eV": 8.03, "interband_onset_eV": null, "reflectance_percent": {"450 nm": 43, "550 nm": 44, "633 nm": 50, "650 nm": 53}, "permittivity_at_633_nm": {"ε1": -2.1, "ε2": 10}, "interband_ε2": {"0.5 eV": 30, "0.75 eV": 40, "1 eV": 30, "1.25 eV": 24, "1.5 eV": 19, "2 eV": 9.9, "3 eV": 8.1, "5 eV": 3.2}, "plasmonic_quality_−ε1/ε2_at_633_nm": 0.2, "colour_CIELAB": {"L*": 73, "a*": 1, "b*": 2, "C*": 3}, "sunlight_absorbed_by_an_opaque_piece_percent": 48, "daylight_through_a_10_nm_film_percent": 39, "width_of_hyperbolic_range_eV": 0.0, "absorption_of_a_small_sphere_in_water_um2_per_um3": {"400 to 700 nm": 26, "700 to 1350 nm": 6.4}, "mean_interband_ε2_from_800_to_2500_nm": 30}, "structure": {"cell": {"a": 4.852, "c": 16.389}, "sites": [["Ba", "3a", 0, 0, 0], ["Ca", "3b", 0, 0, 0.5], ["Pd", "6c", 0, 0, 0.2074]], "relaxed_in": "r²SCAN", "starting_structure": "a calculated one from the Alexandria database"}, "ground_state": {"method": "r²SCAN", "program": "dft", "energy_above_hull_meV_per_atom": 93, "magnetic_order": "none"}, "notes_on_the_results": {"notes": ["The free electrons' plasma energy is 2.22 eV (2.1 across c and 2.4 along c). The plasmon is given for light polarised along c, where the crystal conducts best. That polarisation's ε₁ first rises through zero at 0.42 eV, but with an ε₂ of 20 that is too damped to count as a plasmon. The lowest zero that is sharp, or has little loss, is the plasmon at 8.03 eV.", "Up to 8 eV, the mean ε₂ of the transitions between bands has local peaks of 44 at 0.7 eV and 3.8 at 6.1 eV. For light polarised along c, the ε₂ of the transitions between bands is already over 1 at 0.3 eV, the lowest energy that is looked at, so no onset is given. A clear window, in which it stays under 1 just above the plasmon, is looked for only where the plasmon lies under 5 eV.", "At 633 nm, by axis, ε is −4.7 + 9.1i across c and 3.1 + 13i along c. Depending on the polarisation, it reflects 54% across c and 43% along c, a contrast of 11 points.", "Between 0.5 and 5 eV, a small sphere of it in water absorbs with its most prominent peak at 4.68 eV, where its cross-section for each volume is 108 μm² per μm³ and ε is −1.4 + 2.6i for the polarisation that absorbs most. The sphere's plasmon needs ε₁ near −3.5 and a small ε₂.", "From 0.92 eV to 2.44 eV, ε₁ is negative for one polarisation and positive for another, and that is the widest of several such stretches. But to count as hyperbolic it has to be larger in size than ε₂ in both, and no such range is 0.05 eV wide. Within that stretch it comes nearest at 1.56 eV, where ε is −7.4 + 20i across c and 5.5 + 15i along c."]}, "run_times": {"this_property": ["r²SCAN single point with independent-particle optics (4 atoms, 675 k-points, 80 bands, k·p interpolation between the k-points): 41 s on 4 vCPUs (Intel Xeon)."]}}